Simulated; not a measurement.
{"formula": "Zr2Ta3Ir", "space_group": "P6_3/mmc", "property": "Mössbauer parameters", "of": {"nucleus": "193Ir"}, "method": {"name": "r²SCAN", "program": "dft", "known_error": "These runs use's own PAW data, which differ from the ground state's."}, "notes": ["Spin–orbit coupling is left out, which can move the gradients at and beside Ta and Ir. In our tests it moved some heavy elements' by next to nothing, and Bi's in Bi₂Se₃ by over half."], "structure": {"cell": {"a": 5.564, "c": 8.651}, "sites": [["Zr", "4f", "1/3", "2/3", 0.0587], ["Ta", "6h", 0.8315, 0.663, 0.25], ["Ir", "2a", 0, 0, 0]], "relaxed_in": "r²SCAN", "starting_structure": "a guess, made by putting other elements into another crystal's structure, and relaxing or resizing it with learned potentials"}, "values": {"sites": {"Ir": {"isomer_shift_mm_per_s": 1.93, "quadrupole_splitting_mm_per_s": -1.13, "Vzz_1e21_V_per_m2": -7.36, "asymmetry": 0, "Vzz_axis": "along c"}}}, "ground_state": {"method": "r²SCAN", "program": "dft", "energy_above_hull_meV_per_atom": 0, "magnetic_order": "none"}, "notes_on_the_results": {"notes": ["The parameters are for atoms at rest. Velocities are for the γ ray of 73 keV. The splitting has the sign of eQVzz, for the ground level's tabulated quadrupole moment Q of +751 mb (Stone, IAEA, INDC(NDS)-0833, 2021).", "By Löwdin's projections in the DFT code, Ir's d orbitals hold 7.84 electrons, and dxy + dx²−y² − (dxz + dyz)/2 − dz² is 0.00, with z along the axis of Vzz. These counts move charge from anions to cations, so they compare only between sites with like neighbours, and to about 0.03 electron. A positive imbalance makes Vzz more positive, but uneven p orbitals, which aren't counted, often outweigh it.", "The isomer shift is against Ir metal, from the density at the nucleus by a straight line that is fitted to the measured shifts of 7 sites. So few sites make the known error itself unsure, and five of them are complex ions, which we calculated in salts of our own choice."]}, "run_times": {"this_property": ["r²SCAN single point with electric field gradients (12 atoms, 1,152 k-points): 1.7 min on 4 vCPUs (Intel Xeon).", "r²SCAN single point with electric field gradients on a coarser k-mesh as a check (12 atoms, 486 k-points): 30 s on 4 vCPUs (Intel Xeon).", "r²SCAN single point (12 atoms, 486 k-points): 25 s on 4 vCPUs (AMD EPYC).", "Together these used 10 vCPU-minutes."]}}